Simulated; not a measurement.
{"formula": "KNa2Tl3F6", "space_group": "C2/m", "property": "orbital make-up of the electronic states", "method": {"name": "r²SCAN, with Löwdin's projections of the states", "program": "our DFT code", "known_error": "In our tests on 61 crystals, our DFT code and VASP agreed within 0.05 eV on a centre and 1 point on a share nine times in ten, but another choice of orbitals often changes a share by 10 to 60% of itself, and typically moves a centre by 0.1 eV, or by 0.3 for an early metal's d and 0.7 for a metal's p."}, "notes": ["Our DFT code projects the states on free atoms' orbitals, made orthogonal by Löwdin's method, and our own script averages over energy, so counts and shares are approximate.", "A shell's centre is the mean energy of the middle 80% of its filled states, over all its element's atoms, and its marks are the means around their 10% and 90% points. Its count includes its share of the bonds, so a formally empty shell has one too.", "What a shell has below the lowest energy that is counted, as in the 2s bands of N, O and F, is left out, so its count can be short.", "Energies are from the valence-band top, and states are counted down to −12 eV, or −17 for K 3p and Tl 6s. A shell may have gaps between its marks, so its centre is a mean and needn't be a level. Weight in a distant band can pull a mark far out, and the centre too.", "The shares of the highest filled and the lowest empty state are means over any states that are degenerate with them. Those within 0.3 eV can differ, since a flatter band nearby can outweigh that state.", "The rest of the states lies in shells that aren't named, such as most elements' outer s, or in no orbital, as between the atoms. Most metals' empty p shells aren't projected on, so their neighbours' counts and shares take in part of that weight.", "These states are calculated without spin–orbit coupling, which would split Tl 6p.", "The remaining notes are on the crystal's structure and ground state.", "Without spin–orbit coupling, the gap in r²SCAN of a halide of Tl or Pb is typically about 10% too narrow.", "With spin–orbit coupling a gap in r²SCAN is usually too narrow, so it needn't be nearer the real one than the gap without."], "values": {"filled_shells": {"K 3p": {"electrons_per_atom": 6.0, "centre_eV": -11.19, "lower_mark_eV": -11.3, "upper_mark_eV": -11.1}, "Tl 6s": {"electrons_per_atom": 1.7, "centre_eV": -2.77, "lower_mark_eV": -5.1, "upper_mark_eV": -0.2}, "Tl 6p": {"electrons_per_atom": 0.6, "centre_eV": -3.02, "lower_mark_eV": -5.2, "upper_mark_eV": -1.1}, "F 2p": {"electrons_per_atom": 5.7, "centre_eV": -2.29, "lower_mark_eV": -3.4, "upper_mark_eV": -1.2}}, "shares_within_0.3_eV_of_the_valence_band_top_percent": {"F 2p": 50, "Tl 6s": 47, "Tl 6p": 2, "the rest": 2}, "shares_within_0.3_eV_of_the_conduction_band_bottom_percent": {"Tl 6p": 79, "F 2p": 13, "Tl 6s": 2, "the rest": 6}, "shares_of_the_highest_filled_state_percent": {"Tl 6s": 52, "F 2p": 46, "Tl 6p": 1, "the rest": 1}, "shares_of_the_lowest_empty_state_percent": {"Tl 6p": 82, "F 2p": 12, "the rest": 6}}, "structure": {"cell": {"a": 16.516, "b": 3.59, "c": 7.502, "beta": 105.69}, "sites": [["K", "2a", 0, 0, 0], ["Na", "4i", 0.3285, 0, 0.6602], ["Tl", "2c", 0, 0, 0.5], ["Tl", "4i", 0.3293, 0, 0.1879], ["F", "4i", 0.1773, 0, 0.1342], ["F", "4i", 0.1831, 0, 0.5653], ["F", "4i", 0.4698, 0, 0.7407]], "relaxed_in": "r²SCAN", "starting_structure": "a calculated one from the Alexandria database"}, "ground_state": {"method": "r²SCAN", "program": "our DFT code", "energy_above_hull_meV_per_atom": 55, "magnetic_order": "none"}, "notes_on_the_results": {"notes": ["The highest energy at which K 3p holds most of the states is −11.00 eV, and the next band begins 1.10 eV above that."]}, "run_times": {"this_property": ["Our DFT code, r²SCAN single point with density of states (12 atoms, 196 k-points, 2,048-point k-mesh for the density of states): 61 s on 16 vCPUs (Intel Xeon)."]}}